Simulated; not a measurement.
{"formula": "BiPoCl", "space_group": "P3m1", "property": "spin–orbit splittings at the band edges", "method": {"name": "r²SCAN with spin–orbit coupling", "program": "dft", "known_error": "In our tests on 11 semiconductors with no atom heavier than tellurium, r²SCAN's split-off energies were typically 5% under the measured ones (in Carrier and Wei, arXiv:cond-mat/0403409), while its gaps are usually too narrow, and its spin splittings have had only one test against measurement (Sakano et al., arXiv:1205.3005)."}, "notes": ["The bands, and so the gap, were made self-consistent with spin–orbit coupling, with no atom moved.", "The remaining notes are on the crystal's structure and ground state.", "Nearly all the compounds of Po from which the hull is built are copies of like elements' compounds, so a missing competing phase is likelier than usual.", "Without spin–orbit coupling, the gap in r²SCAN+rVV10 of a compound of Pb, Bi or Po can be far wider than the real one, as it is in PbTe and Bi₂Te₃.", "With spin–orbit coupling a gap in r²SCAN+rVV10 is usually too narrow, so it needn't be nearer the real one than the gap without."], "structure": {"cell": {"a": 4.312, "c": 6.252}, "sites": [["Bi", "1a", 0, 0, 0], ["Po", "1b", "1/3", "2/3", 0.2906], ["Cl", "1c", "2/3", "1/3", 0.7259]], "relaxed_in": "r²SCAN+rVV10", "starting_structure": "a guess, made by putting other elements into another crystal's structure, with its cell estimated from like compounds, by learned potentials and a fit to DFT's volumes"}, "values": {"r²SCAN_gap_without_the_coupling_eV": 1.11, "r²SCAN_gap_with_the_coupling_eV": 0.0}, "ground_state": {"method": "r²SCAN+rVV10", "program": "dft", "energy_above_hull_meV_per_atom": 0, "magnetic_order": "none"}, "notes_on_the_results": {"notes": ["With the coupling any gap is under 0.05 eV in this functional, so there are no band edges to tell of."]}, "run_times": {"this_property": ["r²SCAN single point, 2 runs (3 atoms): 3 s (108 k-points) and 6 s (450 k-points) on 4 vCPUs (AMD EPYC).", "r²SCAN single point with band energies, 2 runs (3 atoms, 108 k-points): 5 s (bands at 15 k-points) and 9 s (bands at 103 k-points) on 4 vCPUs (AMD EPYC).", "r²SCAN+SOC single point with band energies (3 atoms, 108 k-points, with a search for the band edges over many further k-points): 84 s on 4 vCPUs (AMD EPYC).", "Together these used 7.1 vCPU-minutes."]}}